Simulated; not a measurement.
{"formula": "BaNiSn2", "space_group": "R-3m", "property": "Mössbauer parameters", "of": {"nucleus": "119Sn"}, "method": {"name": "r²SCAN", "program": "dft", "known_error": "In our tests its isomer shifts missed 27 measured ones by 0.12 mm/s on average, and its splittings were typically a quarter off, and too large for tin(II)."}, "notes": ["The parameters are for atoms at rest. Velocities are for the γ ray of 23.87 keV. The splitting has the sign of eQVzz, for the excited level's tabulated quadrupole moment Q of −132 mb (Stone, IAEA, INDC(NDS)-0833, 2021).", "The isomer shift is against CaSnO₃ or SnO₂, from the density at the nucleus by a straight line that is fitted to the measured shifts of 27 sites. How well it ranks similar crystals hasn't been tested.", "Spin–orbit coupling is left out, which can move the gradients at and beside Sn. In our tests it moved some heavy elements' by next to nothing, and Bi's in Bi₂Se₃ by over half."], "caution": "Some of these results are doubtful; see the notes after them.", "values": {"sites": {"Sn": {"isomer_shift_mm_per_s": 1.97, "quadrupole_splitting_mm_per_s": -0.01}}}, "structure": {"cell": {"a": 4.386, "c": 19.547}, "sites": [["Ba", "3a", 0, 0, 0], ["Ni", "3b", 0, 0, 0.5], ["Sn", "6c", 0, 0, 0.2098]], "relaxed_in": "r²SCAN", "starting_structure": "a calculated one from the Alexandria database"}, "ground_state": {"method": "r²SCAN", "program": "dft", "energy_above_hull_meV_per_atom": 53, "magnetic_order": "none"}, "notes_on_the_results": {"notes": ["At Sn, a coarser mesh of k-points changes the quadrupole splitting by 0.01 mm/s.", "So its gradient, in 10²¹ V/m², isn't given as a value: Vzz = +0.075 along c and η = 0.", "By Löwdin's projections, Sn's valence shell holds 1.42 s and 2.84 p electrons, of which the p orbital along the axis of Vzz holds 0.96 electrons, and the two across it 0.94 each on average. These counts move charge from anions to cations, so they compare only between sites with like neighbours, and to about 0.03 electron. In our tests an imbalance of under 0.2 electron followed the gradient poorly. In a few test crystals an s electron was worth about +3.6 mm/s of shift, and a p electron −0.4.", "The remaining notes are on the crystal's structure and ground state.", "Another structure of this formula, one built by analogy with a form of SrNiSn₂, in space group Cmcm, lies 22 meV per atom below the crystal."]}, "run_times": {"this_property": ["r²SCAN single point with electric field gradients, 2 runs (4 atoms): 14 s (10,584 k-points) and 14 s (4,000 k-points) on 16 vCPUs.", "r²SCAN single point (4 atoms, 2,048 k-points): 32 s on 4 vCPUs (Intel Xeon).", "Together these used 9.6 vCPU-minutes."]}}